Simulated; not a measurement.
{"formula": "CuCrHfSe4", "space_group": "Imma", "property": "band gap and magnetic moments under pressure", "method": {"name": "r²SCAN, from cells of slightly less and more volume with the shape and atoms relaxed, at 0 K", "program": "dft", "known_error": "In our tests of r²SCAN on nine mostly stiff crystals without moments, the gap's dE/d ln V was on average 1.0 eV from the measured one and its dE/dP 7 meV per GPa, though a soft crystal's error per GPa can be many times that, and those tests say nothing of a magnet's slopes."}, "notes": ["The remaining notes are on the crystal's structure and ground state.", "The ground state's band edges weren't searched for again with spin–orbit coupling, so its gap with that may be too wide. The ground state's two gaps alone don't show whether spin–orbit coupling has inverted the bands.", "r²SCAN can choose the wrong magnetic order, or give one to a crystal that really has none."], "caution": "Some of these results are doubtful; see the notes after them.", "values": {"gap_slope_with_pressure_meV_per_GPa": -34.7, "gap_slope_with_log_volume_eV": 2.66, "least_direct_gap_slope_with_log_volume_eV": 2.66, "log_moment_slope_with_log_volume": 0.52, "hydrostatic_bulk_modulus_GPa": 76.7}, "structure": {"cell": {"a": 7.539, "b": 7.582, "c": 10.635}, "sites": [["Cu", "4e", 0, 0.25, 0.6201], ["Cr", "4a", 0, 0, 0], ["Hf", "4c", 0.25, 0.25, 0.25], ["Se", "8h", 0, 0.0024, 0.2427], ["Se", "8i", 0.2314, 0.25, 0.0003]], "relaxed_in": "r²SCAN", "starting_structure": "a calculated one from the Materials Project"}, "ground_state": {"method": "r²SCAN", "program": "dft", "energy_above_hull_meV_per_atom": 5, "band_gap_eV": 0.26, "band_gap_with_spin_orbit_eV": 0.17, "magnetic_order": "antiferromagnetic"}, "notes_on_the_results": {"notes": ["With 1% less and more volume (steps of 0.01 in ln V), and the shape and atoms relaxed, in the same magnetic order, the pressure changes by +0.79 and −0.75 GPa, which is a bulk modulus of 76.7 GPa. Each 1% of volume changes a by 0.31%, b by 0.32% and c by 0.37%.", "The r²SCAN gap changes by −27 meV when squeezed and by +26 meV when stretched, so dE/d ln V is 2.66 eV and dE/dP is −34.7 meV per GPa.", "The gap stays direct, so the least direct gap has nearly the same slope.", "The integral of the spin density's size, which is 0.53 μB per atom, changes by −0.52% when squeezed and by +0.52% when stretched, so d ln m/d ln V is 0.52.", "Spin–orbit coupling may invert the bands, and these values, which leave it out, could then be far off.", "The remaining notes are on the crystal's structure and ground state.", "Calculated moments can open a gap as narrow as this crystal's in one that is really a metal, as r²SCAN's do in TaSe₂, though a real gap may also be wider."]}, "run_times": {"this_property": ["r²SCAN relaxation in a fixed cell, 8 runs (28 atoms, 72 k-points, spin-polarised): from 38 s (1 step) to 2.4 min (2 steps) on 16 vCPUs, summing to 11 min.", "r²SCAN single point with band energies, 3 runs (28 atoms, 72 k-points, bands at 72 k-points, spin-polarised): 68 s to 2.7 min each on 16 vCPUs, summing to 5.1 min.", "Together these used 4.2 vCPU-hours."]}}